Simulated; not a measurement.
{"formula": "SrS2", "space_group": "I4/mcm", "property": "point defect", "of": {"defect": "Br on S's site"}, "method": {"name": "r²SCAN supercell at one k-point, searched from several starting structures in PBEsol, corrected for its size, and set against HSE06's band edges", "program": "VASP 6.6.1, with our DFT code for the band edges and the permittivity, and pydefect 0.10.1 for the correction"}, "notes": ["Charges from +1 to −1 were calculated, in a supercell of 48 atoms whose images lie 11.6 Å apart. There, at one mean-value k-point, away from Γ, VASP relaxed ten defect structures with PBEsol, and then, with r²SCAN, the best at each charge that the defect held. A relaxation stops, often at its first step in the second functional, once it is predicted to gain under 4 meV more in the first or 8 meV in the second, and that gain is counted. One that runs out of steps may have up to 50 meV left. The size correction (after Kumagai and Oba) uses a static permittivity of 9.2 to 9.5 by axis.", "Br₂ is taken as no richer than at 1000 K and 1 bar, and all else is at 0 K.", "Only the nearest neighbours are listed, so longer bonds may be left out.", "The remaining notes are on the crystal's structure and ground state.", "The measured crystal that matches it was made under high pressure, and may be only metastable at normal pressure.", "The gap in r²SCAN is typically 20 to 30% too narrow, by our tests."], "caution": "Some of these results are doubtful; see the notes after them.", "values": {"host_band_gap_eV": 2.35, "stable_charges": [1, 0, -1], "transition_levels": [{"charges": "+1/0", "above_valence_band_eV": 0.64, "below_conduction_band_eV": 1.71}, {"charges": "0/-1", "above_valence_band_eV": 1.0, "below_conduction_band_eV": 1.35}], "formation_energy_with_fermi_level_at_valence_band_top_eV": {"+1": 1.0, "0": 1.64, "-1": 2.64}, "formation_energy_with_fermi_level_in_mid_gap_eV": 1.46, "growth_for_these_energies": {"favours_the_defect": "most", "chemical_potentials_from_elements_at_0_K_eV": {"Br": -1.17, "S": 0.0}, "in_equilibrium_with": ["the phases into which the crystal would decompose, in its place", "elemental S", "solid SrS from the Materials Project", "solid SrBr₂ from the Materials Project"]}, "unpaired_electrons": {"+1": 0, "0": 1, "-1": 0}, "capture_of_a_carrier": {"charge_before": 0, "captures": "electron", "zero_phonon_line_eV": 1.35, "relaxation_energy_eV": 0.67, "mean_phonon_energy_meV": 25, "huang_rhys_factor": 26.5, "classical_barrier_to_nonradiative_capture_eV": 0.17, "emission_peak_if_radiative_eV": 0.68, "emission_width_at_300_K_eV": 0.46}}, "structure": {"cell": {"a": 6.128, "c": 7.683}, "sites": [["Sr", "4a", 0, 0, 0.25], ["S", "8h", 0.1218, 0.6218, 0]], "relaxed_in": "r²SCAN", "starting_structure": "a measured one from the Crystallography Open Database"}, "ground_state": {"method": "r²SCAN", "program": "our DFT code", "energy_above_hull_meV_per_atom": 22, "magnetic_order": "none"}, "notes_on_the_results": {"notes": ["Aligned by the mean electrostatic potential, HSE06's valence-band top lies 0.40 eV below r²SCAN's, and its conduction-band bottom 0.27 eV above r²SCAN's, whose gap is 1.68 eV with the supercell's settings. Unless it is said below, a deep level stays put while those edges move, so its depth changes by that edge's shift.", "At a charge of +1, it has 5 S at 2.97 to 3.53 Å and 4 Sr at 3.16 Å, where S had 5 S at 2.11 to 3.44 Å and 4 Sr at 3.10 Å, and one S atom has moved 0.9 Å away from the defect's site. At a charge of 0, with one unpaired electron and 64% of the atoms' spin on one S, it has 2 S at 2.77 to 3.37 Å and 4 Sr at 3.12 Å, where S had 2 S at 2.11 to 3.44 Å and 4 Sr at 3.10 Å. At a charge of −1, it has 4 Sr at 3.02 to 3.06 Å and 5 S at 3.05 to 3.55 Å, where S had 5 S at 2.11 to 3.44 Å and 4 Sr at 3.10 Å, and lies 0.4 Å off the site.", "These energies put the crystal 22 meV per atom above its competing phases of other formulas, which is within the functional's error, so it is taken as level with them, which narrows the chemical potentials' range or fixes them.", "At a charge of 0 the defect can capture an electron from the conduction-band bottom, which frees 1.35 eV. The atoms then move, by 3.2 amu^½ Å in mass-weighted distance, and give 0.67 eV to phonons, so the emission peaks at 0.68 eV. Of that relaxation, 0.20 eV is the correction for the cell's size, mostly for the ions' polarisation beyond it. The motion and its forces are only those within the cell. By the forces that set off that motion, the phonons' mean energy is 25 meV, and so the Huang–Rhys factor is 26. That makes the band 0.31 eV wide at half its height in the cold, and 0.46 eV at 300 K. The two states' parabolas cross 0.17 eV up, which is the classical barrier to capture without light. Any error in HSE06's gap passes into these energies. Stiff modes rule the phonons' mean energy, so the Huang–Rhys factor is a lower bound. The electron is taken from its band's edge, though by this method it first traps itself in this crystal, by 0.83 eV, which would lower the zero-phonon line by as much. In our tests in GaN, this method's emission peaks were 0.15 to 0.9 eV too low.", "The remaining notes are on the crystal's structure and ground state.", "Only estimates put some other structures of this formula higher, so one may still be lower. They rest partly on a stored DFT result in ABINIT's r²SCAN, shifted by a fit to the scale of our DFT code's r²SCAN, and partly on a structure that a learned potential relaxed, and DFT didn't."], "on_the_method": {"known_error": "Twenty donors' levels were 0.15 eV from measured ones on average, but the seven deeper than 0.1 eV were 0.4 off and the worst 1.4; formation energies were 0.5 eV off for Schottky and Frenkel pairs, nearly all in halides, and a like calculation of neutral oxygen vacancies was 0.8 eV off."}}, "run_times": {"this_property": ["Our DFT code, r²SCAN single point (6 atoms, 75 k-points): 6 s on 4 vCPUs (Intel Xeon Platinum 8259CL).", "Our DFT code, HSE06 single point with band energies (6 atoms, 75 k-points, bands at 4 k-points): 20 s on 16 vCPUs (Intel Xeon).", "Our DFT code, r²SCAN single point with band energies (6 atoms, 5×5×5 k-mesh, bands at 4 k-points): 7 s on 4 vCPUs (Intel Xeon).", "Our DFT code, r²SCAN DFPT Γ-point phonons, permittivity and Born charges with their ground state (6 atoms, 5×5×5 k-mesh, further k-points of its own for the field's response): 10 s on 16 vCPUs (AMD EPYC).", "pydefect, finite-size charge corrections, 11 runs: 1 to 4 s each on 4 vCPUs (AMD EPYC), summing to 31 s.", "Its runs, timed or not, include those on the perfect crystal, and any on an element, but not those behind its hull of competing phases."]}}